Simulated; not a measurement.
{"formula": "CaPdO3", "space_group": "Cmcm", "property": "spin–orbit splittings at the band edges", "method": {"name": "r²SCAN with spin–orbit coupling", "program": "dft", "known_error": "In our tests on 11 semiconductors with no atom heavier than tellurium, r²SCAN's split-off energies were typically 5% under the measured ones (in Carrier and Wei, arXiv:cond-mat/0403409), while its gaps are usually too narrow, and its spin splittings have had only one test against measurement (Sakano et al., arXiv:1205.3005)."}, "notes": ["The bands, and so the gap, were made self-consistent with spin–orbit coupling, with no atom moved.", "The crystal has an inversion, which with time reversal keeps every level twofold, so no band's spins are split.", "Coordinates of k are in the reciprocal axes of the conventional cell."], "caution": "The crystal's structure or ground state is in some doubt; see the notes after the results.", "values": {"r²SCAN_gap_without_the_coupling_eV": 1.09, "r²SCAN_gap_with_the_coupling_eV": 1.09, "valence_top_at": "near k = (0, 0.5, 0)", "conduction_bottom_at": "near k = (0.33, 0.99, 0.27)", "valence_spin_splitting_meV": 0, "valence_spin_splitting_coefficient_α_eV_Å": 0, "conduction_spin_splitting_meV": 0, "conduction_spin_splitting_coefficient_α_eV_Å": 0}, "structure": {"cell": {"a": 3.096, "b": 9.83, "c": 7.367}, "sites": [["Ca", "4c", 0, 0.2516, 0.25], ["Pd", "4a", 0, 0, 0], ["O", "4c", 0, 0.9215, 0.25], ["O", "8f", 0, 0.3705, 0.5473]], "relaxed_in": "r²SCAN", "starting_structure": "a calculated one from the Open Quantum Materials Database"}, "ground_state": {"method": "r²SCAN", "program": "dft", "energy_above_hull_meV_per_atom": 8, "magnetic_order": "none"}, "notes_on_the_results": {"notes": ["Without the coupling, neither edge is a threefold level that lies clear of the other bands, so no split-off energy is given.", "The remaining notes are on the crystal's structure and ground state.", "The crystal lies 8 meV per atom above another structure of this formula, one built by analogy with a form of CaRhO₃, in space group P2_1/m.", "In our tests on compounds of Rh, Ir, Pd, Pt or Au with oxygen or a halogen, so narrow a gap in r²SCAN was typically 45 to 65% narrower than HSE06's, which may itself be too wide."]}, "run_times": {"this_property": ["r²SCAN+SOC single point with band energies (10 atoms, 96 k-points, with a search for the band edges over many further k-points): 22 s on 16 vCPUs (Intel Xeon)."]}}